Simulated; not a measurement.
{"formula": "MgNiSnO4", "space_group": "Imma", "property": "effective masses", "method": {"name": "r²SCAN+U without spin–orbit coupling or phonons, as the bare bands' conductivity masses, averaged over each edge's carriers at 300 K", "program": "The DFT code and BoltzTraP2 26.3.1", "known_error": "We have no test on magnets, whose masses depend strongly on the functional and the U."}, "notes": ["A carrier's mass is the harmonic mean over directions.", "The distance to the next band is the least at one k-point, among the states within 0.1 eV of the edge.", "The moments are held in their order, which a real crystal may have lost at 300 K. Another order, even of nearly the same energy, can halve or double a heavy mass.", "Values are capped at 50 mₑ. A heavier mass is only rough, and the interpolation's noise can make it far too light.", "These masses can depend strongly on the U, and with the same U two codes differed by a quarter in one of our tests. Real carriers in such a crystal may hop as small polarons, which are left out.", "The remaining notes are on the crystal's structure and ground state.", "In our tests on oxides of divalent Mn or Ni, the gap in r²SCAN with a U was mostly too narrow, by up to 1.8 eV.", "r²SCAN+U can choose the wrong magnetic order, or give one to a crystal that really has none."], "structure": {"cell": {"a": 6.034, "b": 6.218, "c": 8.562}, "sites": [["Mg", "4e", 0, 0.25, 0.6344], ["Ni", "4c", 0.25, 0.25, 0.25], ["Sn", "4a", 0, 0, 0], ["O", "8h", 0, 0.0173, 0.2369], ["O", "8i", 0.2327, 0.25, 0.0035]], "relaxed_in": "r²SCAN+U (U = 2.4 eV on Ni)", "starting_structure": "a calculated one from the Alexandria database"}, "values": {"electron_mass_mₑ": 0.34, "electron_masses_by_direction_mₑ": {"along b": 0.32, "along c": 0.33, "along a": 0.36}, "electron_density_of_states_mass_mₑ": 0.33, "effective_density_of_conduction_states_at_300_K_per_cm3": 4.8e+18, "distance_to_the_next_conduction_band_of_its_spin_eV": 1.59, "hole_mass_mₑ": 2.1, "hole_masses_by_direction_mₑ": {"along a": 0.73, "along b": 27, "along c": "over 50"}, "hole_density_of_states_mass_mₑ": 6.2, "effective_density_of_valence_states_at_300_K_per_cm3": 3.9e+20, "distance_to_the_next_valence_band_of_its_spin_eV": 0.3}, "ground_state": {"method": "r²SCAN+U", "program": "dft", "energy_above_hull_meV_per_atom": 12, "magnetic_order": "antiferromagnetic"}, "notes_on_the_results": {"notes": ["Holes: 0.73 mₑ along a, 26.8 along b and 8100 along c, with a harmonic mean of 2.14. Their density-of-states mass, with all bands and valleys, is 6.23 mₑ. At the edge's own wavevector, the next band of its spin lies 0.37 eV lower. Among the states within 0.1 eV of the edge, that vertical distance falls to about 0.30 eV.", "The magnetic cell is twice as large as the crystal's primitive cell. That folds the bands, so the next band can be the same one, brought from another wavevector."]}, "run_times": {"this_property": ["r²SCAN+U single point with band energies, 6 runs (28 atoms, 108 k-points, spin-polarised): from 20 s (bands at 42 k-points) to 77 s (bands at 320 k-points) on 16 vCPUs (AMD EPYC), summing to 4.9 min.", "BoltzTraP2, band interpolation and Boltzmann transport (28 atoms, 6 bands, 449 irreducible k-points): 16 s on 4 vCPUs (AMD EPYC).", "Together these used 79 vCPU-minutes."]}}